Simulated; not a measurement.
{"formula": "LiBr", "space_group": "Fm-3m", "property": "a first look at the phonon spectrum and its stability", "method": {"name": "harmonic phonons in a learned potential, starting from the crystal as relaxed in r²SCAN", "program": "the learned potential PET-OMAD", "settings": {"potential": "PET-OMAD"}, "run_in": "PET-OMAD", "by_quantity": ["standard entropy: PET-OMAD, harmonic, on a structure that the potential relaxed and DFT didn't, at 298 K", "heat capacity: PET-OMAD, harmonic, at constant volume, on a structure that the potential relaxed and DFT didn't, at 298 K", "highest phonon at Γ without LO–TO splitting: PET-OMAD, harmonic, on a structure that the potential relaxed and DFT didn't"], "in_general": "The potential, and not DFT, relaxes the crystal. Force constants come from moving each atom in a supercell. A potential has no electric fields or spins, so the LO–TO splitting is missing. In PET-MAD, 14 of 217 non-magnetic crystals known at room temperature have imaginary modes, and nine in ten of the stable ones' entropies lie within 8% of measured ones (CRC Handbook; Robie and Hemingway, 1995). The potential gives the forces, and no DFT is run. Our own scripts relax the crystal, and find the force constants and frequencies at the calculated wavevectors. phonopy interpolates, and the scripts sum over its modes."}, "notes": ["Dispersion: every mode's frequency in cm⁻¹ along three lines from Γ, in the reciprocal axes of the conventional cell, up to the wave that doubles the primitive cell. A point with * is interpolated."], "structure": {"cell": {"a": 5.481}, "sites": [["Li", "4a", 0, 0, 0], ["Br", "4b", 0.5, 0.5, 0.5]], "relaxed_in": "r²SCAN", "starting_structure": "a measured one from the Crystallography Open Database"}, "values": {"has_no_imaginary_phonon_by_a_learned_potential": true, "lowest_optical_phonon_at_Γ_(negative_if_imaginary)_by_a_learned_potential_in_cm⁻¹": 177, "highest_phonon_at_Γ_without_the_LO_shift_by_a_learned_potential_in_cm⁻¹": 177, "lowest_phonon_among_the_waves_that_double_the_cell_(negative_if_imaginary)_by_a_learned_potential_in_cm⁻¹": 70, "most_imaginary_phonon_(negative_or_0_if_there_is_none)_by_a_learned_potential_in_cm⁻¹": 0, "top_of_the_phonon_spectrum_by_a_learned_potential_in_cm⁻¹": 367, "mean_phonon_frequency_by_a_learned_potential_in_cm⁻¹": 158, "ratio_of_the_lowest_phonon_gap's_upper_edge_to_its_lower_(1_if_there_is_no_gap)_by_a_learned_potential": 1.42, "zero-point_energy_by_a_learned_potential_in_meV_per_atom": 29.3, "vibrational_entropy_at_298_K_by_a_learned_potential_in_J/(K·mol_of_atoms)": 36.1, "harmonic_heat_capacity_at_298_K_by_a_learned_potential_in_J/(K·mol_of_atoms)": 23.5}, "notes_on_the_results": {"notes": ["Harmonic phonons in the learned potential PET-OMAD, which learned PBEsol, from moving each atom in a supercell at least 18 Å across. The potential itself relaxed the crystal, to 19.74 Å³ per atom, and every value here is for that structure, which DFT didn't relax. The potential has no electric fields, so a polar insulator's LO–TO splitting is missing, and the top of its spectrum may be too low.", "Stability: no mode is imaginary at the wavevectors that were calculated, and the interpolation finds none between them, though it can miss a weak instability to a uniform strain.", "At Γ the optical modes are at 177 (×3) cm⁻¹. The whole spectrum's top is 367 cm⁻¹.", "On the zone's boundary, where a wave doubles the cell, the lowest mode at each point is 70 cm⁻¹ at L and 74 cm⁻¹ at X. The softest has 100% of its kinetic energy on Br, and moves the atoms mostly across the wavevector. Br moves furthest.", "Branches, with each element's share of their kinetic energy: 3 from 0 to 125 cm⁻¹ (97% Br); 3 from 177 to 367 cm⁻¹ (97% Li). The gap between them is 52 cm⁻¹ wide, and the frequency of its upper edge is 1.42 times that of its lower edge.", "The mean frequency is 158 cm⁻¹. By element it is 225 for Li and 90 for Br. At 298 K the root-mean-square displacement along one axis is 0.172 Å for Li and 0.125 Å for Br.", "The zero-point energy is 29.3 meV per atom, and the vibrational free energy, with it, is −30 meV per atom at 298 K, −172 at 600 K and −420 at 1000 K. At 298 K the entropy is 36.1 and the heat capacity at constant volume 23.5 J/(K·mol of atoms), which is 94% of 3R. These leave out anharmonicity, thermal expansion and any part of the electrons or spins.", "Along (ζ, 0, 0), ζ = 0: 0 (×3), 177 (×3); ζ = 1/4*: 38 (×2), 54, 190 (×2), 283; ζ = 1/2: 58 (×2), 100, 189 (×2), 287; ζ = 3/4*: 70 (×2), 116, 191 (×2), 233; ζ = 1: 74 (×2), 112, 195 (×2), 213.", "Along (ζ, ζ, 0), ζ = 0: as above; ζ = 1/4: 45, 48, 76, 185, 185, 342; ζ = 1/2: 72, 84, 112, 196, 200, 312; ζ = 3/4: 78, 103, 105, 196, 210, 246; ζ = 1: 74 (×2), 112, 195 (×2), 213.", "Along (ζ, ζ, ζ), ζ = 0: as above; ζ = 1/8*: 31 (×2), 50, 184 (×2), 284; ζ = 1/4*: 54 (×2), 89, 193 (×2), 358; ζ = 3/8*: 66 (×2), 117, 197 (×2), 361; ζ = 1/2: 70 (×2), 125, 200 (×2), 367."]}, "run_times": {"this_calculation": ["The learned potential PET-OMAD, relaxation, and finite-displacement phonons in a supercell (256 atoms, 12 displacements): 20 s on 4 vCPUs (AMD EPYC).", "phonopy, phonon spectrum and thermal properties from given force constants (2 atoms): 2 s on 4 vCPUs (AMD EPYC).", "phonopy, phonon dispersion from given force constants (2 atoms): 2 s on 4 vCPUs (AMD EPYC).", "Together these used 96 vCPU-seconds."]}}